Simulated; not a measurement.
{"formula": "ScFeGa5", "space_group": "P4/mmm", "property": "relaxed structure and formation energy", "method": {"name": "r²SCAN", "program": "dft", "known_error": "On magnetic metals in our tests, it missed measured formation enthalpies by 0.08 eV per atom and volumes by 2% on average. Its competing phases and elements may have used one too. Put on one zero, their energies agreed within 0.13 meV per atom in nine of ten, but about one magnetic run in fifty ended in another state."}, "notes": ["A learned potential took the relaxation's first steps, and DFT finished it. No distortion of lower symmetry was looked for, except any that an order of spins or orbitals brings, so the crystal may be unstable against one.", "The hull is built from a list of measured and predicted phases of these elements, in the same method. Most of those were relaxed by a learned potential and then loosely by DFT, which in a few left the potential's cell as it was.", "In our tests the cohesive energies of 22 transition metals missed by 0.4 eV per atom on average, and a compound carries its elements' errors in proportion.", "The states at the Fermi level are averaged over about 0.1 eV.", "A label such as Ga1 counts that element's sites, in the structure's order.", "The formation energy is relative to hcp Sc (ferromagnetic in r²SCAN, unlike the real metal; the moments lower that metal by about 40 meV per Sc atom), ferromagnetic bcc Fe and α-Ga.", "Our list of phases has no other structure of this formula, so none was compared.", "The relaxed crystal is itself among the listed phases, one from the Materials Project.", "r²SCAN puts the magnetic metals Cr, Fe and Co too low in energy beside many of their compounds, so one that has been made can seem unstable, most of all where that element is among its competing phases. In our tests, the formation energies of CoSb, Co₂P, Zr₂Co, HfCo₂, FeGe, FeSi and Cr₃Si lay about 0.1 to 0.2 eV per atom above measured ones, but those of Pt's alloys with Cr or Fe (CrPt₃, FePt, FePt₃ and Fe₃Pt) lay about as far below.", "r²SCAN can give a metal moments that are too large, or that the real one lacks, and can choose the wrong order."], "structure": {"cell": {"a": 4.131, "c": 6.645}, "sites": [["Sc", "1a", 0, 0, 0], ["Fe", "1b", 0, 0, 0.5], ["Ga", "1c", 0.5, 0.5, 0], ["Ga", "4i", 0, 0.5, 0.302]], "relaxed_in": "r²SCAN", "before_relaxation": {"source": "a calculated one from the Materials Project", "space_group": "P4/mmm", "cell": {"a": 4.109, "c": 6.592}, "sites": [["Sc", "1a", 0, 0, 0], ["Fe", "1b", 0, 0, 0.5], ["Ga", "1c", 0.5, 0.5, 0], ["Ga", "4i", 0, 0.5, 0.306]]}}, "values": {"formation_energy_eV_per_atom": -0.361, "energy_above_hull_meV_per_atom": 0, "cohesive_energy_eV_per_atom": 3.63, "band_gap_eV": 0.0, "states_at_fermi_level_per_eV_per_atom": 0.26, "unenhanced_sommerfeld_coefficient_mJ_per_K2_per_mol_of_atoms": 0.6, "density_g_per_cm3": 6.58, "volume_Å3_per_atom": 16.2, "magnetic_order": "antiferromagnetic", "kind_of_order_is_decided_in_this_method": true, "net_moment_μB_per_formula_unit": 0.0, "dimensions_of_bonding": 3, "is_polar": false, "nearest_neighbours_Å": {"Fe–Ga": 2.45, "Ga–Ga": 2.63, "Sc–Ga": 2.88}, "neighbours": {"Sc": "12 Ga (8 at 2.88 and 4 at 2.92 Å)", "Fe": "8 Ga at 2.45 Å [cube]", "Ga1": "8 Ga at 2.88 Å and 4 Sc at 2.92 Å [cuboctahedron]", "Ga2": "2 Fe at 2.45 Å, 7 Ga (1 at 2.63, 2 at 2.88 and 4 at 2.92 Å) and 2 Sc at 2.88 Å"}, "shortest_distances_of_other_pairs_Å": {"Sc–Fe": 3.32}, "lowest_mixture_of_other_formulas": [{"formula": "Sc2FeGa8", "space_group": "P4/mmm", "share_of_atoms": 0.759, "formation_energy_eV_per_atom": -0.413, "structure_is_from": "Alexandria"}, {"formula": "FeGa3", "space_group": "P4_2/mnm", "share_of_atoms": 0.177, "formation_energy_eV_per_atom": -0.103, "structure_is_from": "the Materials Project"}, {"formula": "ScFe6Ga6", "space_group": "Immm", "share_of_atoms": 0.064, "formation_energy_eV_per_atom": -0.275, "structure_is_from": "the Materials Project"}], "energy_above_that_mixture_meV_per_atom": -12}, "notes_on_the_results": {"notes": ["Its electrons could fill whole bands, but these overlap the next by at least 0.74 eV."]}, "run_times": {"relaxation_and_ground_state": ["r²SCAN single point, 25 runs: from 9 s (7 atoms, 384 k-points, light settings) to 61 s (7 atoms, 720 k-points, spin-polarised) on 4 vCPUs (AMD EPYC), summing to 8.9 min.", "r²SCAN single point, 6 runs (spin-polarised): from 13 s (14 atoms, 192 k-points, light settings) to 18 s (14 atoms, 392 k-points) on 16 vCPUs (AMD EPYC), summing to 89 s.", "r²SCAN relaxation, 7 runs (spin-polarised): from 11 s (7 atoms, 384 k-points, 4 steps) to 39 s (7 atoms, 720 k-points, 9 steps) on 16 vCPUs (AMD EPYC), summing to 2.4 min.", "r²SCAN single point with band energies, 4 runs (14 atoms, 392 k-points, spin-polarised): from 17 s (bands at 25 k-points) to 45 s (bands at 339 k-points) on 16 vCPUs (AMD EPYC), summing to 2.1 min.", "Together these used 2.2 vCPU-hours."]}}